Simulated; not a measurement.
{"formula": "Nd7S6Cl9", "space_group": "P2/c", "property": "surface energy and band edges", "of": {"face": "(1 0 0)", "termination": "half a plane of Cl, with Cl at 1.35 Å and Nd at 1.85 Å beneath it as cut"}, "method": {"name": "r²SCAN+rVV10 on a slab, with HSE06 for the band edges that are marked so", "program": "our DFT code", "known_error": "In our tests on ten faces, ionisation energies were on average 0.4 eV off in HSE06 and 0.8 in r²SCAN, and up to 1.1 and 1.7 too low (MgO), and seven faces' affinities 0.3 and 0.4 eV off on average, and up to 0.9 and 1.2; the surface energy is untested."}, "notes": ["The cut leaves half of one plane on each side, and a face that ends in a whole plane can have very different values.", "The cut breaks 17.2 Nd–Cl (2.97 to 3.40 Å) bonds per nm², for the two new faces together.", "The band edges leave out the 4f levels of Nd, which may really lie in the gap and set the ionisation energy or the affinity.", "The slab is bare and stoichiometric. A learned potential (PET-OMat) chose its cut and starting positions, from which r²SCAN+rVV10 relaxed it, with its middle held. A reconstruction may have been missed.", "The remaining notes are on the crystal's structure and ground state.", "Nd is calculated as trivalent, with its 4f electrons held in the core, so their moment and levels are left out. Its PAW file is pslibrary's, regenerated with an added f projector that was set by agreement with VASP.", "The gap in r²SCAN+rVV10 is usually too narrow, but the 4f levels that are left out, above all Pr's and Tb's, can really lie inside a wide gap, and make the real one narrower still."], "values": {"surface_energy_J_per_m2": 0.51, "ionisation_energy_eV": 5.46, "electron_affinity_eV": 3.05, "ionisation_energy_hse06_eV": 5.75, "electron_affinity_hse06_eV": 2.77, "gap_at_face_eV": 2.41, "tensile_surface_stress_averaged_over_directions_N_per_m": 0.1, "outer_atoms_move_out_from_slab_middle_A": {"Cl": -0.08}}, "structure": {"cell": {"a": 24.327, "b": 6.672, "c": 6.964, "beta": 97.73}, "sites": [["Nd", "2e", 0, 0.2134, 0.25], ["Nd", "4g", 0.1434, 0.1959, 0.8785], ["Nd", "4g", 0.2849, 0.1961, 0.3632], ["Nd", "4g", 0.4231, 0.2186, 0.0082], ["S", "4g", 0.0715, 0.0384, 0.5752], ["S", "4g", 0.2175, 0.0556, 0.6191], ["S", "4g", 0.361, 0.0551, 0.6883], ["Cl", "2f", 0.5, 0.944, 0.25], ["Cl", "4g", 0.0598, 0.4561, 0.9424], ["Cl", "4g", 0.1895, 0.4336, 0.2318], ["Cl", "4g", 0.3207, 0.4185, 0.0345], ["Cl", "4g", 0.4442, 0.3851, 0.3864]], "relaxed_in": "r²SCAN+rVV10", "starting_structure": "a measured one from the Crystallography Open Database", "slab": {"atoms": 88, "thickness_A": 48.2, "surface_cell": {"a": 6.67, "b": 6.96, "gamma": 90.0}}}, "ground_state": {"method": "r²SCAN+rVV10", "program": "our DFT code", "energy_above_hull_meV_per_atom": 27, "magnetic_order_without_4f_moments": "none"}, "run_times": {"this_property": ["The learned potential PET-OMat, first guess at the structure, which DFT may not use (44 atoms): 11 s on 4 vCPUs (AMD EPYC).", "The learned potential PET-OMat, screening and relaxations of candidate slabs, 6 runs: from 10 s (at most 128 atoms) to 9.2 min (at most 128 atoms, 11 faces) on 16 vCPUs (AMD EPYC), summing to 27 min.", "Our DFT code, r²SCAN+rVV10 relaxation in a fixed cell, 8 runs (cell with vacuum): from 44 s (44 atoms, 9 k-points, 6 steps) to 6.7 min (220 atoms, 2 k-points, 8 steps) on 16 vCPUs, summing to 21 min.", "Our DFT code, r²SCAN+rVV10 single point, 17 runs: from 8 s (44 atoms, 9 k-points) to 2.9 min (44 atoms, 264 k-points) on 16 vCPUs (AMD EPYC), summing to 19 min.", "Our DFT code, r²SCAN+rVV10 single point (132 atoms, 24 k-points, cell with vacuum): 9.8 min on 32 vCPUs (AMD EPYC).", "Our DFT code, r²SCAN+rVV10 single point with band energies, 6 runs: from 13 s (44 atoms, 9 k-points, bands at 1 k-point) to 7.8 min (220 atoms, 3 k-points, bands at 10 k-points, cell with vacuum) on 16 vCPUs (AMD EPYC), summing to 18 min.", "Our DFT code, HSE06 single point with band energies (44 atoms, 9 k-points, bands at 4 k-points): 12 min on 32 vCPUs (Intel Xeon).", "Our DFT code, HSE06 single point (88 atoms, 2 k-points, cell with vacuum): 24 min on 32 vCPUs (Intel Xeon).", "Our DFT code, HSE06 single point (44 atoms, 4 k-points, cell with vacuum): 25 min on 16 vCPUs (AMD EPYC).", "Our DFT code, HSE06 single point, out of memory (132 atoms, 2 k-points, cell with vacuum): 10 s on 16 vCPUs (AMD EPYC).", "Together these used 54 vCPU-hours.", "These runs were for 5 cuts of its faces together."]}}